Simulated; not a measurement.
{"formula": "KV2O4(IO3)3", "space_group": "Ima2", "property": "relaxed structure and ground state", "method": {"name": "r²SCAN+rVV10", "program": "dft", "spin_orbit_shift_from": {"band gap": "r²SCAN+rVV10+SOC", "formation energy": "r²SCAN+rVV10+SOC"}, "in_general": "The crystal is relaxed with density functional theory in a plane-wave PAW code, using r²SCAN+rVV10, with spin. That is r²SCAN, a meta-GGA functional, with the nonlocal rVV10 term for dispersion forces. DFT starts from a learned potential's guess (PET-MAD or PET-OMat) where that lies near the starting structure, and from the starting structure too where the guess goes far. A few collinear magnetic orders are tried wherever a moment survives, and the relaxation keeps the starting symmetry unless such an order lowers it. All this is at 0 K, for perfectly ordered crystals, without zero-point energy, spin–orbit coupling or a Hubbard U."}, "structure": {"cell": {"a": 13.766, "b": 10.113, "c": 7.941}, "sites": [["K", "4b", 0.25, 0.1091, -0.0063], ["V", "8c", 0.1287, 0.018, 0.4587], ["I", "4b", 0.25, 0.722, 0.2198], ["I", "8c", 0.0102, 0.2482, 0.221], ["O", "4a", 0, 0, 0.5099], ["O", "4b", 0.25, 0.5194, 0.8786], ["O", "4b", 0.25, 0.6535, 0.4281], ["O", "8c", 0.0418, 0.1529, 0.8991], ["O", "8c", 0.0985, 0.1087, 0.2513], ["O", "8c", 0.0976, 0.6612, 0.8021], ["O", "8c", 0.1501, 0.6149, 0.1372], ["O", "8c", 0.1531, 0.1459, 0.5736]], "relaxed_in": "r²SCAN+rVV10", "starting_structure": "a measured one from the Crystallography Open Database", "before_relaxation": {"space_group": "Ima2", "cell": {"a": 14.136, "b": 10.201, "c": 8.064}, "sites": [["K", "4b", 0.25, 0.1102, 0], ["V", "8c", 0.1285, 0.0163, 0.4576], ["I", "4b", 0.25, 0.7178, 0.2138], ["I", "8c", 0.0088, 0.2446, 0.2306], ["O", "4a", 0, 0, 0.5167], ["O", "4b", 0.25, 0.5158, 0.8722], ["O", "4b", 0.25, 0.6489, 0.4195], ["O", "8c", 0.0384, 0.1574, 0.9034], ["O", "8c", 0.0968, 0.111, 0.2551], ["O", "8c", 0.0973, 0.6564, 0.8021], ["O", "8c", 0.1522, 0.6196, 0.1287], ["O", "8c", 0.1542, 0.1411, 0.5747]]}}, "values": {"volume_Å3_per_atom": 14.55, "density_g_per_cm3": 4.38, "formation_energy_eV_per_atom": -1.315, "cohesive_energy_eV_per_atom": 4.06, "band_gap_eV": 1.79, "least_direct_gap_eV": 1.79, "formation_energy_with_spin_orbit_eV_per_atom": -1.304, "band_gap_with_spin_orbit_eV": 1.79, "magnetic_order": "none"}, "measured": ["Measured at an unlisted temperature: a = 14.136 Å, b = 10.201 Å and c = 8.064 Å (Sun et al., Journal of the American Chemical Society, 2011; COD 4105915). The relaxed volume is 4.9% smaller. In the measured cell, the relaxed fractional coordinates put every atom within 0.10 Å of its measured place."], "notes_on_the_results": {"notes": ["Relaxed KV₂O₄(IO₃)₃: space group Ima2, 38 atoms in the primitive cell, 14.55 Å³ per atom, 4.38 g/cm³", "Neighbours: K has 7 O at 2.71 to 3.00 Å [1 more O at 3.32 Å]. V has 6 O (1 at 1.62, 4 at 1.83 to 1.98 and 1 at 2.24 Å) [VO₆ octahedron, uneven bonds, angles 79 to 100°]. I1 has 5 O (1 at 1.79, 2 at 1.87 and 2 at 2.49 Å) [IO₃ trigonal pyramid]. I2 has 3 O (1 at 1.79, 1 at 1.84 and 1 at 1.88 Å) [IO₃ trigonal pyramid]. O1 and O2 have 2 V at 1.83 Å (132 to 154° apart). O3 and O4 have 1 I at 1.79 Å and 1 K at 2.71 to 3.00 Å. O5 has 1 I at 1.88 Å, 1 V at 1.93 Å (I–O–V 127°) and 1 K at 2.92 Å. O6 has 2 I at 1.84 and 2.49 Å and 1 V at 2.24 Å. O7 has 1 I at 1.87 Å and 1 V at 1.98 Å (I–O–V 139°). O8 has 1 V at 1.62 Å and 1 K at 2.88 Å. The shortest V–V distance is 3.34 Å.", "Formation energy: −1.315 eV per atom, from bcc K (space group Im-3m), bcc V (space group Im-3m), solid I₂ (space group Cmce) and O₂ molecules.", "Magnetism: no moments survive from a start with parallel spins.", "Band gap (r²SCAN+rVV10): 1.79 eV, direct, at the zone-boundary point k = (1, 0, 0). Here k is in the reciprocal axes of the conventional cell.", "Band gap in r²SCAN+rVV10, with spin–orbit coupling: 1.79 eV, against 1.79 eV without it. With it the gap is direct, or nearly so.", "In r²SCAN+rVV10 the coupling raises the formation energy by 0.011 eV per atom, to −1.304."]}, "run_times": {"this_calculation": ["The learned potential PET-OMat, first guess at the structure, which DFT may not use (38 atoms): 9 s on 4 vCPUs (Intel Xeon).", "r²SCAN+rVV10 single point, 2 runs (38 atoms): 16 s (72 k-points) and 36 s (3×3×3 k-mesh, spin-polarised) on 16 vCPUs (AMD EPYC).", "r²SCAN+rVV10 single point (38 atoms, 16 k-points): 16 s on 4 vCPUs (AMD EPYC).", "r²SCAN+rVV10 relaxation (38 atoms, 3×3×3 k-mesh, 11 steps): 35 s on 16 vCPUs (AMD EPYC).", "r²SCAN+rVV10 single point with band energies, 2 runs (38 atoms, 3×3×3 k-mesh): 10 s (bands at 4 k-points) and 34 s (bands at 35 k-points) on 16 vCPUs (AMD EPYC).", "r²SCAN+rVV10+SOC single point with band energies (38 atoms, 16 k-points, bands at 9 k-points): 35 s on 16 vCPUs (AMD EPYC).", "Together these used 46 vCPU-minutes."]}}